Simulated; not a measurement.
{"formula": "VCrC", "space_group": "P3m1", "property": "relaxed structure and formation energy", "method": {"name": "r²SCAN", "program": "dft", "known_error": "On magnetic metals in our tests, it missed measured formation enthalpies by 0.08 eV per atom and volumes by 2% on average. Its competing phases and elements may have used any of our builds. Put on one zero, their energies agreed within 0.13 meV per atom in nine of ten, but about one magnetic run in fifty ended in another state."}, "notes": ["A learned potential took the relaxation's first steps, and DFT finished it. No distortion of lower symmetry was looked for, except any that an order of spins or orbitals brings, so the crystal may be unstable against one.", "The hull is built from a list of measured and predicted phases of these elements, in the same method. Most of those were relaxed by a learned potential and then loosely by DFT, which in a few left the potential's cell as it was.", "In our tests the cohesive energies of 22 transition metals missed by 0.4 eV per atom on average, and a compound carries its elements' errors in proportion.", "The states at the Fermi level are averaged over about 0.1 eV.", "The formation energy is relative to bcc V, antiferromagnetic bcc Cr and graphite.", "r²SCAN puts the magnetic metals Cr, Fe and Co too low in energy beside many of their compounds, so one that has been made can seem unstable, most of all where that element is among its competing phases. In our tests, the formation energies of CoSb, Co₂P, Zr₂Co, HfCo₂, FeGe, FeSi and Cr₃Si lay about 0.1 to 0.2 eV per atom above measured ones, but those of Pt's alloys with Cr or Fe (CrPt₃, FePt, FePt₃ and Fe₃Pt) lay about as far below.", "r²SCAN can give a metal moments that are too large, or that the real one lacks, and can choose the wrong order."], "caution": "Some of these results are doubtful; see the notes after them.", "values": {"formation_energy_eV_per_atom": -0.25, "energy_above_hull_meV_per_atom": 155, "cohesive_energy_eV_per_atom": 5.51, "band_gap_eV": 0.0, "states_at_fermi_level_per_eV_per_atom": 0.54, "unenhanced_sommerfeld_coefficient_mJ_per_K2_per_mol_of_atoms": 1.28, "density_g_per_cm3": 6.2, "volume_Å3_per_atom": 10.26, "magnetic_order": "antiferromagnetic", "kind_of_order_is_decided_in_this_method": true, "net_moment_μB_per_formula_unit": 0.0, "dimensions_of_bonding": 3, "is_polar": true, "nearest_neighbours_Å": {"Cr–C": 1.96, "V–C": 2.0}, "neighbours": {"V": "3 C at 2.00 Å, 6 Cr (3 at 2.71 and 3 at 2.75 Å) and 6 V at 2.86 Å", "Cr": "3 C at 1.96 Å, 6 V (3 at 2.71 and 3 at 2.75 Å) and 6 Cr at 2.86 Å", "C": "3 Cr at 1.96 Å and 3 V at 2.00 Å [CCr₃V₃ octahedron]"}, "lowest_mixture_of_other_formulas": [{"formula": "V6C5", "space_group": "P3_112", "share_of_atoms": 0.611, "formation_energy_eV_per_atom": -0.662, "structure_is_from": "the Materials Project"}, {"formula": "Cr", "share_of_atoms": 0.25}, {"formula": "Cr3C2", "space_group": "Pnma", "share_of_atoms": 0.139, "formation_energy_eV_per_atom": -0.004, "structure_is_from": "the Materials Project"}], "energy_above_that_mixture_meV_per_atom": 155}, "structure": {"cell": {"a": 2.857, "c": 4.352}, "sites": [["V", "1a", 0, 0, 0], ["Cr", "1b", "1/3", "2/3", 0.4933], ["C", "1c", "2/3", "1/3", 0.7383]], "relaxed_in": "r²SCAN", "before_relaxation": {"source": "a calculated one from the Alexandria database", "space_group": "P3m1", "cell": {"a": 2.869, "c": 4.363}, "sites": [["V", "1a", 0, 0, 0], ["Cr", "1b", "1/3", "2/3", 0.4938], ["C", "1c", "2/3", "1/3", 0.7364]]}}, "notes_on_the_results": {"notes": ["Through its 3 C, V shares edges with 3 Cr, and corners with 6 V (V–C–V 91°) and 3 Cr. Through its 3 C, Cr shares edges with 3 V, and corners with 3 V and 6 Cr (Cr–C–Cr 93°).", "Another structure of this formula, one from the Materials Project in space group P2_12_12, lies 26 meV per atom below the crystal. That structure has a formation energy of −0.276 eV per atom and 10.2 Å³ per atom, and is listed with 12 atoms in its primitive cell. On its own mesh of k-points, that structure's gap is zero in r²SCAN.", "In its magnetic order, a distortion strains the crystal by up to 0.3%, which is averaged out in the structure that is given."]}, "run_times": {"relaxation_and_ground_state": ["The learned potential PET-OMat, first guess at the structure, which DFT may not use (3 atoms): 8 s on 4 vCPUs (Intel Xeon).", "r²SCAN single point, 11 runs: from 6 s (3 atoms, 1,728 k-points, light settings) to 13 s (3 atoms, 2,304 k-points, spin-polarised, light settings) on 4 vCPUs (AMD EPYC), summing to 1.9 min.", "r²SCAN single point, 13 runs (spin-polarised): from 7 s (6 atoms, 864 k-points, light settings) to 42 s (12 atoms, 576 k-points, light settings) on 16 vCPUs (AMD EPYC), summing to 3.3 min.", "r²SCAN relaxation (3 atoms, 1,521 k-points, spin-polarised, 6 steps): 23 s on 4 vCPUs (AMD EPYC).", "r²SCAN relaxation, 4 runs (spin-polarised): from 16 s (6 atoms, 648 k-points, 6 steps) to 27 s (3 atoms, 9,000 k-points, 5 steps) on 16 vCPUs (AMD EPYC), summing to 87 s.", "r²SCAN single point, 4 runs (3 atoms, spin-polarised, light settings): from 14 s (1,521 k-points) to 29 s (1,728 k-points) on 4 vCPUs (AMD EPYC), summing to 90 s.", "r²SCAN single point with band energies (6 atoms, 4,500 k-points, bands at 986 k-points, spin-polarised): 50 s on 16 vCPUs (AMD EPYC).", "Together these used 1.7 vCPU-hours."]}}